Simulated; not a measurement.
{"material": "amorphous Ta₆₁Hf₃₉ oxide", "family": "amorphous high-κ oxides", "design": {"base": "Ta", "second": "Hf", "second_percent": 39, "third": null, "third_percent": 0, "fourth": null, "fourth_percent": 0, "nitrogen": 0}, "nominal_atomic_percent": {"Hf": 11.8, "O": 69.74, "Ta": 18.46}, "method": "One cell of this glass, which learned potentials quenched from the melt and DFT then relaxed. One cell's values scatter about the glass's. Springs kept the hot anions from pairing. So fast a quench leaves more disorder than a real glass has, and the composition may really crystallise or unmix. VASP then calculated the cells in r²SCAN+rVV10 at one k-point, without spin. A cell counts as relaxed if no force is over 0.15 eV/Å. A learned potential proposes how the ions follow a strain or a field, and directions in which it slides are pinned. That can leave one cell's modulus a fifth too high. The moduli are Voigt's averages, an upper bound. Neighbours are counted within 1.32 times the cation's usual distance to its three nearest anions, and their means are over the cations. The mean bond length averages each kind of bond's median. The formation energy is from the elements' crystals and molecules, whose runs had their own cutoff and k-meshes, with no correction. The electrons' responses are plain r²SCAN's. The spectrum is of independent electrons on a finer mesh, with the empty bands raised by HSE06's shift. Tauc's line is fitted where α is 30,000 to 200,000 per cm, and no gap is given where it ends well below the cells' lowest transitions. The index is at 633 nm, from ε∞ in a finite field, with that spectrum's dispersion.", "check_against_measurements": {"summary": "Against measurements on dense films and bulk glasses of oxides and oxynitrides, this method's mean error, and its root-mean-square error in a change, were: density 1% low and 5% (45 cases); Young's modulus 18% low and 21% (29 cases); index 1% high and 3% (34 cases); dielectric constant κ 3% low and 37% (76 cases); Tauc gap 13% low and 23% (31 cases, and 1 with no value). Over amorphous materials of all sorts, they were 1% high and 2% for 50 bond lengths, and 1% high and 13% for 53 coordination numbers. No formation energy or thermal conductivity was compared.", "properties": {"density": {"bar": "met", "least_change_taken_as_resolved": "12%"}, "Young's modulus": {"bar": "missed, with an error in a change of 21% (23% among films), against a bar of 11% and 64% for predicting no change", "least_change_taken_as_resolved": "26%"}, "refractive index": {"bar": "missed, with an error in a change of 4.1% among films, against a bar of 3.5% and 19% for predicting no change", "least_change_taken_as_resolved": "7%"}, "dielectric constant κ": {"bar": "missed, with an error in a change of 37% (45% among films), against a bar of 15% and 90% for predicting no change", "least_change_taken_as_resolved": "57%"}, "Tauc gap": {"bar": "missed, with an error in a change of 23%, against a bar of 9% and 39% for predicting no change", "least_change_taken_as_resolved": "26%"}, "mean bond length": {"bar": "missed, with an error in a change of 2.7% among films, against a bar of 2% and 22% for predicting no change", "least_change_taken_as_resolved": "4%"}, "mean coordination number": {"bar": "missed, with an error in a change of 13% (15% among films), against a bar of 10% and 69% for predicting no change", "least_change_taken_as_resolved": "17%"}}}, "atoms_in_the_cell": {"Hf": 11, "O": 67, "Ta": 18}, "density_g_per_cm3": 7.647, "youngs_modulus_gpa": 80.854, "mean_coordination": 5.724, "mean_bond_length_angstrom": 1.998, "formation_energy_ev_per_atom": -3.233, "static_dielectric_constant": 16.073, "refractive_index": 2.03, "tauc_gap_ev": 4.785, "bulk_modulus_gpa": 69.944, "shear_modulus_gpa": 30.923, "electronic_dielectric_constant": 3.974, "hse06_gap_between_levels_at_gamma_ev": 4.699, "failures": [], "structure_from_the_learned_potential": {"cubic_cell_side_angstrom": 11.169, "positions_angstrom": {"Hf": [[3.731, 9.964, 9.246], [1.135, 9.077, 7.692], [1.132, 11.102, 2.635], [6.622, 6.933, 5.086], [4.818, 4.926, 8.172], [5.956, 1.611, 10.787], [3.659, 7.377, 6.336], [8.782, 4.231, 7.02], [3.307, 5.261, 3.195], [8.735, 4.681, 3.714], [6.018, 9.987, 4.271]], "O": [[9.203, 3.436, 8.965], [5.667, 8.013, 0.183], [8.546, 1.276, 1.479], [9.138, 2.557, 3.819], [1.383, 7.94, 6.052], [10.023, 7.12, 1.582], [7.429, 4.842, 5.478], [0.754, 2.259, 5.784], [10.461, 7.889, 4.118], [8.654, 10.658, 7.765], [10.51, 8.568, 8.361], [8.119, 6.549, 3.525], [1.807, 7.762, 9.131], [4.375, 0.618, 9.401], [3.416, 9.023, 7.446], [2.746, 6.574, 4.672], [7.561, 7.965, 6.616], [7.066, 3.832, 3.017], [9.924, 10.003, 2.337], [8.514, 2.215, 6.839], [1.251, 6.398, 2.643], [8.449, 5.978, 10.423], [10.064, 4.36, 5.35], [6.214, 10.404, 6.266], [9.905, 1.406, 10.352], [5.64, 5.624, 9.934], [1.669, 4.089, 3.945], [4.222, 3.293, 3.753], [5.819, 9.48, 8.987], [6.322, 10.804, 0.128], [7.277, 1.225, 9.303], [1.823, 5.8, 0.167], [0.873, 10.643, 6.271], [4.833, 9.669, 2.632], [3.082, 6.052, 7.804], [6.42, 2.045, 4.727], [0.548, 4.54, 8.812], [7.956, 8.306, 9.285], [1.512, 2.314, 10.135], [10.964, 6.567, 10.319], [0.263, 1.543, 3.259], [3.138, 3.958, 1.624], [10.898, 1.578, 8.169], [4.853, 3.741, 6.502], [5.383, 6.419, 6.799], [3.273, 9.367, 11.137], [7.091, 3.259, 11.166], [9.5, 5.992, 7.751], [7.035, 4.54, 8.068], [3.768, 6.906, 2.029], [5.217, 5.576, 4.138], [7.808, 8.582, 1.345], [3.924, 1.955, 0.165], [5.066, 8.234, 5.002], [10.485, 4.617, 2.677], [5.773, 1.83, 1.852], [1.879, 10.763, 8.644], [2.813, 1.966, 7.655], [7.285, 0.056, 3.454], [1.701, 9.265, 3.352], [8.946, 10.071, 10.784], [5.181, 3.019, 9.267], [7.505, 8.729, 4.089], [10.762, 4.087, 0.247], [2.874, 0.859, 2.61], [3.134, 4.347, 9.445], [0.514, 0.056, 0.81]], "Ta": [[5.72, 3.763, 4.898], [8.851, 1.292, 8.4], [0.091, 5.779, 1.171], [9.56, 7.143, 9.164], [3.91, 2.32, 2.058], [7.111, 9.206, 10.843], [7.161, 9.484, 7.569], [1.208, 1.048, 7.184], [10.977, 3.1, 9.887], [7.216, 4.682, 9.975], [1.764, 5.895, 9.454], [4.282, 8.499, 1.301], [9.002, 8.318, 2.781], [7.54, 1.865, 3.054], [1.14, 7.692, 4.142], [9.773, 0.132, 0.676], [0.134, 3.171, 4.234], [3.339, 2.399, 9.446]]}}, "structure_relaxed_by_dft": {"cubic_cell_side_angstrom": 11.096, "positions_angstrom": {"Hf": [[3.674, 9.89, 9.224], [1.121, 9.058, 7.65], [1.028, 10.956, 2.552], [6.561, 6.9, 5.026], [4.83, 4.954, 8.124], [5.936, 1.587, 10.766], [3.629, 7.386, 6.276], [8.715, 4.218, 6.966], [3.269, 5.211, 3.168], [8.65, 4.637, 3.67], [6.005, 10.013, 4.311]], "O": [[9.087, 3.451, 8.94], [5.593, 7.946, 0.312], [8.407, 1.217, 1.379], [9.071, 2.524, 3.745], [1.405, 7.925, 6.017], [9.991, 7.103, 1.589], [7.377, 4.81, 5.431], [0.759, 2.218, 5.683], [10.393, 7.85, 4.137], [8.621, 10.566, 7.693], [10.437, 8.528, 8.334], [8.056, 6.508, 3.456], [1.842, 7.801, 9.129], [4.368, 0.605, 9.342], [3.38, 9.022, 7.396], [2.694, 6.46, 4.69], [7.537, 7.902, 6.566], [6.965, 3.766, 3.043], [9.94, 9.968, 2.316], [8.422, 2.215, 6.775], [1.252, 6.329, 2.638], [8.436, 5.923, 10.409], [9.98, 4.314, 5.289], [6.125, 10.34, 6.309], [9.842, 1.38, 10.225], [5.661, 5.611, 9.889], [1.64, 4.043, 3.881], [4.154, 3.249, 3.739], [5.746, 9.35, 8.983], [6.258, 10.703, 0.139], [7.218, 1.205, 9.249], [1.872, 5.796, 0.176], [0.87, 10.59, 6.214], [4.839, 9.749, 2.672], [3.083, 6.088, 7.779], [6.277, 1.91, 4.658], [0.561, 4.534, 8.718], [7.869, 8.197, 9.215], [1.525, 2.278, 10.013], [10.938, 6.525, 10.256], [0.211, 1.522, 3.124], [3.075, 3.916, 1.602], [10.81, 1.671, 8.053], [4.838, 3.728, 6.482], [5.357, 6.43, 6.746], [3.225, 9.377, 0.046], [7.053, 3.242, 0.072], [9.472, 5.972, 7.678], [6.987, 4.552, 7.99], [3.722, 6.931, 2.121], [5.172, 5.526, 4.12], [7.782, 8.533, 1.358], [3.918, 1.958, 0.152], [5.019, 8.228, 4.943], [10.398, 4.585, 2.632], [5.709, 1.737, 1.877], [1.836, 10.74, 8.609], [2.854, 1.951, 7.547], [7.451, 11.086, 3.513], [1.752, 9.161, 3.27], [8.872, 9.956, 10.673], [5.208, 3.02, 9.225], [7.444, 8.669, 4.094], [10.744, 4.039, 0.241], [2.778, 0.817, 2.562], [3.127, 4.329, 9.35], [0.528, 0.028, 0.698]], "Ta": [[5.679, 3.692, 4.855], [8.785, 1.27, 8.33], [0.109, 5.744, 1.147], [9.504, 7.091, 9.115], [3.832, 2.268, 2.052], [7.015, 9.092, 10.782], [7.117, 9.387, 7.556], [1.219, 1.07, 7.124], [10.933, 3.085, 9.777], [7.222, 4.61, 9.917], [1.782, 5.902, 9.393], [4.216, 8.535, 1.403], [8.943, 8.278, 2.808], [7.476, 1.786, 3.009], [1.149, 7.624, 4.116], [9.704, 0.099, 0.619], [0.101, 3.122, 4.151], [3.371, 2.381, 9.348]]}}, "run_times": ["melt and quench on the learned potential PET-MAD-S 1.6 (with VASP's single points, to correct its pressure), 6 runs (96 to 99 atoms): 3,918 to 8,851 s each on 4 vCPUs (AMD EPYC, Intel Xeon).", "r²SCAN+rVV10 relaxation in VASP, 6 runs (96 to 99 atoms): 338 to 1,571 s each on 16 vCPUs (AMD EPYC, Intel Xeon).", "r²SCAN response to a field in VASP, 4 runs (96 to 99 atoms): 1,379 to 2,959 s each on 16 vCPUs (AMD EPYC, Intel Xeon).", "r²SCAN+rVV10 force constants in VASP, 4 runs (96 to 99 atoms): 521 to 605 s each on 16 vCPUs (AMD EPYC, Intel Xeon).", "r²SCAN+rVV10 elastic constants in VASP, 6 runs (96 to 99 atoms): 756 to 2,000 s each on 16 vCPUs (AMD EPYC, Intel Xeon).", "HSE06 levels in VASP, 4 runs (96 to 99 atoms): 270 to 343 s each on 16 vCPUs (AMD EPYC, Intel Xeon).", "r²SCAN optical spectrum in VASP, 4 runs (96 to 99 atoms): 455 to 3,308 s each on 16 vCPUs (AMD EPYC, Intel Xeon).", "r²SCAN response to a field in VASP (again, by damped steps, as the Born charges had missed their sum rule) (96 atoms): 2,935 s on 16 vCPUs (AMD EPYC)."]}